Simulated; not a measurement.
{"formula": "Ag5Cu3(PO4)4", "space_group": "C2/c", "property": "band gap", "method": {"name": "HSE06, without phonons or spin–orbit coupling", "program": "dft", "known_error": "In our tests on nine magnetic oxides of copper, HSE06's gap was always wider than the measured one, by 1.4 eV on average."}, "notes": ["Whether the gap is direct is judged in the zone of the magnetic cell, which is twice as large as the crystal's primitive cell and folds its bands.", "HSE06 can hold up moments and open a false gap in a compound of more than divalent copper that is really a metal.", "The remaining notes are on the crystal's structure and ground state.", "r²SCAN binds monovalent Cu in oxides too weakly against divalent Cu and the metal, by about 0.1 eV for each Cu atom in our test against measurement. So it makes Cu₂O unstable against CuO and Cu, though the real one is stable.", "r²SCAN can choose the wrong magnetic order, or give one to a crystal that really has none."], "caution": "The crystal's structure or ground state is in some doubt; see the notes after the results.", "structure": {"cell": {"a": 18.476, "b": 5.012, "c": 16.416, "beta": 115.24}, "sites": [["Ag", "4e", 0, 0.1724, 0.25], ["Ag", "8f", 0.1308, 0.2204, 0.1207], ["Ag", "8f", 0.1762, 0.2362, 0.7439], ["Cu", "4c", 0.25, 0.25, 0], ["Cu", "8f", 0.1014, 0.2354, 0.4688], ["P", "8f", 0.0108, 0.3043, 0.6053], ["P", "8f", 0.22, 0.2455, 0.3787], ["O", "8f", 0.0018, 0.3894, 0.1184], ["O", "8f", 0.0465, 0.1682, 0.6989], ["O", "8f", 0.0695, 0.1876, 0.9573], ["O", "8f", 0.0775, 0.2753, 0.5714], ["O", "8f", 0.1381, 0.2957, 0.3775], ["O", "8f", 0.2141, 0.31, 0.2845], ["O", "8f", 0.2153, 0.0726, 0.5489], ["O", "8f", 0.2484, 0.0488, 0.9006]], "relaxed_in": "r²SCAN", "starting_structure": "a calculated one from the Materials Project"}, "values": {"band_gap_eV": 0.68, "gap_type": "indirect", "least_direct_gap_eV": 0.72, "sizes_of_the_largest_moments_within_atomic_spheres_μB": {"Cu": 0.78, "Ag": 0.36, "O": 0.13}}, "ground_state": {"method": "r²SCAN", "program": "dft", "energy_above_hull_meV_per_atom": 17, "band_gap_eV": 0.1, "magnetic_order": "antiferromagnetic"}, "notes_on_the_results": {"notes": ["The remaining notes are on the crystal's structure and ground state.", "The crystal's relaxation moved far from the starting structure."]}, "run_times": {"this_property": ["HSE06 single point with band energies, 2 runs (112 atoms, 4 k-points, bands at 3 k-points, spin-polarised): 4.5 to 6.4 min each on 32 vCPUs (Intel Xeon).", "PBEsol+U single point, 2 runs (112 atoms, 3 k-points, spin-polarised): 9 to 37 s each on 16 vCPUs.", "PBEsol+U search for the lowest filling of the orbitals (112 atoms, 3 k-points, spin-polarised, light settings): 67 s on 16 vCPUs (Intel Xeon).", "Together these used 6.3 vCPU-hours."]}}